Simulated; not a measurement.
{"formula": "Sr2CoMnO6", "space_group": "I4/mmm", "property": "plasma frequency and Fermi velocity", "method": {"name": "r²SCAN+U (U = 2.3 eV on Co and 1.7 eV on Mn)", "program": "The DFT code and BoltzTraP2 26.3.1", "known_error": "In our tests on 28 metals, its plasma frequencies missed the measured ones by 13% in the median and were mostly too high, most of all in the magnets Fe and FeSn, at 1.7 and 2.6 times the measured."}, "notes": ["BoltzTraP2 interpolated the bands from 163 irreducible k-points. The sums over the Fermi surface are at 300 K, without spin–orbit coupling. The plasma frequency is Drude's, unscreened. All electrons are taken to have one mean free path λ, which isn't calculated. Correlations that make electrons heavier are left out.", "These figures depend on the U, and this method can leave a real Mott insulator metallic.", "These are the figures of the magnetic order that is given, and can change much with that order.", "The remaining notes are on the crystal's structure and ground state.", "r²SCAN+U can choose the wrong magnetic order, or give one to a crystal that really has none."], "caution": "The crystal's structure or ground state is in some doubt; see the notes after the results.", "values": {"plasma_frequency_eV": 2.95, "rms_fermi_velocity_1e5_m_per_s": 2.87, "resistivity_times_mean_free_path_1e-16_ohm_m2": 18.7, "lowest_plasma_frequency_eV": 2.88, "highest_plasma_frequency_eV": 2.98, "resistivity_times_mean_free_path_along_best_axis_1e-16_ohm_m2": 17.7, "resistivity_times_mean_free_path_along_worst_axis_1e-16_ohm_m2": 21.0, "spin_polarisation_of_current_percent": 43}, "structure": {"cell": {"a": 5.494, "c": 7.549}, "sites": [["Sr", "4d", 0, 0.5, 0.25], ["Co", "2a", 0, 0, 0], ["Mn", "2b", 0, 0, 0.5], ["O", "4e", 0, 0, 0.2468], ["O", "8h", 0.2561, 0.2561, 0]], "relaxed_in": "r²SCAN+U (U = 2.3 eV on Co and 1.7 eV on Mn)", "starting_structure": "a calculated one from the Alexandria database"}, "ground_state": {"method": "r²SCAN+U", "program": "dft", "energy_above_hull_meV_per_atom": 63, "magnetic_order": "ferromagnetic"}, "notes_on_the_results": {"notes": ["The plasma frequency is 2.98 eV in the ab plane and 2.88 along c, with a root mean square of 2.95.", "The resistivity times λ is 17.7 × 10⁻¹⁶ Ω m² in the ab plane and 21.0 along c, with a harmonic mean of 18.7.", "The mean plasma frequency is 2.49 eV for the majority spin and 1.58 eV for the minority spin, which add in squares. In these sums the two spins have 0.14 and 0.32 states per eV and atom, with root-mean-square velocities of 4.42 and 1.84 × 10⁵ m/s. With one relaxation time, the current's spin polarisation is 43%, in favour of the majority spin.", "The remaining notes are on the crystal's structure and ground state.", "The crystal comes out as a metal with its U, which suits insulators: a U favours moments, and an order of charges or orbitals that would open a gap can be missed."]}, "run_times": {"this_property": ["r²SCAN+U single point with band energies, 3 runs (10 atoms, 10×10×10 k-mesh, spin-polarised): from 14 s (bands at 75 k-points) to 22 s (bands at 320 k-points) on 16 vCPUs (AMD EPYC), summing to 55 s.", "BoltzTraP2, band interpolation and Boltzmann transport, 2 runs (10 atoms): 5 s (10 bands, 75 irreducible k-points) and 6 s (11 bands, 163 irreducible k-points) on 4 vCPUs (AMD EPYC).", "Together these used 15 vCPU-minutes."]}}